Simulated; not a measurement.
{"formula": "Ba2SiSe4", "space_group": "P2_1/m", "property": "point defect", "of": {"defect": "Se on Si's site"}, "method": {"name": "r²SCAN+rVV10 supercell at one k-point, searched from several starting structures in PBEsol, corrected for its size, and set against HSE06's band edges", "program": "VASP 6.6.1, with our DFT code for the band edges and the permittivity, and pydefect 0.10.1 for the correction", "known_error": "This sort of defect wasn't checked systematically, but donors' levels deeper than 0.1 eV were 0.4 eV from measured ones on average, and anion vacancies' 0.6 eV; formation energies were 0.5 eV off for Schottky and Frenkel pairs, nearly all in halides, and a like calculation of neutral oxygen vacancies was 0.8 eV off."}, "notes": ["Charges from +2 to −4 were calculated, in a supercell of 56 atoms whose images lie 11.8 Å apart. There, at one mean-value k-point, away from Γ, VASP relaxed 30 defect structures with PBEsol, and then, with r²SCAN+rVV10, the best at each charge that the defect held. A relaxation stops, often at its first step in the second functional, once it is predicted to gain under 4 meV more in the first or 8 meV in the second, and that gain is counted. One that runs out of steps may have up to 50 meV left. The size correction (after Kumagai and Oba) uses a static permittivity of 10.3 to 18.2 by axis.", "The remaining notes are on the crystal's structure and ground state.", "The gap in r²SCAN+rVV10 is typically 20 to 30% too narrow, by our tests."], "caution": "Some of these results are doubtful; see the notes after them.", "values": {"host_band_gap_eV": 3.25, "stable_charges": [2, 1, 0, -2, -4], "further_charges_may_be_stable": true, "transition_levels": [{"charges": "+2/+1", "above_valence_band_eV": 0.42, "below_conduction_band_eV": 2.83}, {"charges": "+1/0", "above_valence_band_eV": 0.44, "below_conduction_band_eV": 2.81}, {"charges": "0/-2", "above_valence_band_eV": 1.68, "below_conduction_band_eV": 1.57}, {"charges": "-2/-4", "above_valence_band_eV": 2.27, "below_conduction_band_eV": 0.98}], "formation_energy_with_fermi_level_at_valence_band_top_eV": {"+2": 0.37, "+1": 0.79, "0": 1.22, "-1": 2.98, "-2": 4.58, "-3": 6.87, "-4": 9.11}, "formation_energy_with_fermi_level_in_mid_gap_eV": 1.22, "growth_for_these_energies": {"favours_the_defect": "most", "chemical_potentials_from_elements_at_0_K_eV": {"Se": -0.14, "Si": -2.17}, "in_equilibrium_with": ["solid BaSe from the Materials Project", "solid BaSe₃ from the Materials Project"]}, "opposite_growth": {"chemical_potentials_from_elements_at_0_K_eV": {"Se": -1.22, "Si": 0.0}, "in_equilibrium_with": ["elemental Si", "solid BaSe from the Materials Project"], "adds_to_formation_energy_eV": 3.26}, "unpaired_electrons": {"+2": 0, "+1": 1, "0": 0, "-2": 0, "-4": 0}, "capture_of_a_carrier": {"charge_before": -1, "captures": "electron", "zero_phonon_line_eV": 1.66, "relaxation_energy_eV": 0.8, "mean_phonon_energy_meV": 17, "huang_rhys_factor": 46.5, "classical_barrier_to_nonradiative_capture_eV": 0.23, "emission_peak_if_radiative_eV": 0.86, "emission_width_at_300_K_eV": 0.49}}, "structure": {"cell": {"a": 6.878, "b": 7.03, "c": 9.194, "beta": 109.24}, "sites": [["Ba", "2e", 0.2088, 0.25, 0.0415], ["Ba", "2e", 0.2956, 0.25, 0.5813], ["Si", "2e", 0.8007, 0.25, 0.2148], ["Se", "2e", 0.589, 0.25, 0.3595], ["Se", "2e", 0.6444, 0.25, 0.9534], ["Se", "4f", 0.0112, 0.5052, 0.277]], "relaxed_in": "r²SCAN+rVV10", "starting_structure": "a calculated one from the Materials Project"}, "ground_state": {"method": "r²SCAN+rVV10", "program": "our DFT code", "energy_above_hull_meV_per_atom": 0, "magnetic_order": "none"}, "notes_on_the_results": {"notes": ["Aligned by the mean electrostatic potential, HSE06's valence-band top lies 0.31 eV below r²SCAN+rVV10's, and its conduction-band bottom 0.18 eV above r²SCAN+rVV10's, whose gap is 2.76 eV with the supercell's settings. Unless it is said below, a deep level stays put while those edges move, so its depth changes by that edge's shift.", "The level (0/−2) takes more than one electron at once, but there the charge −1 lies 0.08 eV higher, so near that a negative U isn't shown. The level (−2/−4) takes more than one electron at once, but there the charge −3 lies 0.03 eV higher, so near that a negative U isn't shown.", "At a charge of +2, it has 3 Se at 2.35 Å, where Si had 4 Se at 2.26 to 2.29 Å (of which 1 Se is now 3.15 Å away), and one Se atom has moved 1.4 Å away from the defect's site, and two Se have formed a bond of 2.41 Å. At a charge of +1, with one unpaired electron and 58% of the atoms' spin on two Se, it has 4 Se at 2.35 to 2.53 Å, where Si had 4 Se at 2.26 to 2.29 Å. At a charge of 0, it has 4 Se at 2.42 to 2.59 Å, where Si had 4 Se at 2.26 to 2.29 Å. At a charge of −2, it has 3 Se at 2.41 to 2.60 Å, where Si had 4 Se at 2.26 to 2.29 Å (of which 1 Se is now 3.63 Å away), and lies 1.1 Å off the site, and 2 Se atoms have moved 0.6 to 0.7 Å away from the defect's site. At a charge of −4, it has 1 Se at 2.43 Å, where Si had 4 Se at 2.26 to 2.29 Å (of which 3 Se are now 3.16 to 3.80 Å away), and lies 1.8 Å off the site, and one Se atom has moved 1.8 Å away from the defect's site.", "At a charge of −1 the defect can capture an electron from the conduction-band bottom, which frees 1.66 eV. The atoms then move, by 7.6 amu^½ Å in mass-weighted distance, and give 0.80 eV to phonons, so the emission peaks at 0.86 eV. Of that relaxation, 0.17 eV is the correction for the cell's size, mostly for the ions' polarisation beyond it. The motion and its forces are only those within the cell. By the forces that set off that motion, the phonons' mean energy is 17 meV, and so the Huang–Rhys factor is 46. That makes the band 0.28 eV wide at half its height in the cold, and 0.49 eV at 300 K. The two states' parabolas cross 0.23 eV up, which is the classical barrier to capture without light. Any error in HSE06's gap passes into these energies. This capture is at the level (−1/−2), 1.59 eV above the valence-band top and 1.66 eV below the conduction-band bottom. That isn't among the levels above, since the state at a charge of −1 misses being stable by 0.08 eV where it comes nearest. In that state, with one unpaired electron and 73% of the atoms' spin on three Se, it has 3 Se at 2.41 to 2.56 Å, where Si had 4 Se at 2.26 to 2.29 Å (of which 1 Se is now 3.15 Å away), and lies 0.6 Å off the site. Stiff modes rule the phonons' mean energy, so the Huang–Rhys factor is a lower bound. The electron is taken from its band's edge, though by this method it first traps itself in this crystal, by 0.41 eV, which would lower the zero-phonon line by as much. In our tests in GaN, this method's emission peaks were 0.15 to 0.9 eV too low.", "At a charge of −4 at least one starting structure didn't settle, or rearranged the whole cell, and is left out.", "With the Fermi level less than 0.97 eV below the conduction-band bottom its energy is below zero, so it would form until it had pushed the Fermi level back.", "The size correction reaches 2.0 eV, so the energy at a charge of −4 is less sure. The charge +1 is stable by only 0.01 eV, which is within this method's error, so it may not be stable at all. Only the nearest neighbours are listed, so longer bonds may be left out. HSE06 often makes so wide a gap too narrow, by a few tenths of an eV or, in the widest, by over 2 eV, so levels may lie further from one edge or both than is given, and one just inside the true gap may be missed. The edges' error also passes into the formation energies of charged states, and of those with a shallow or localised carrier.", "The remaining notes are on the crystal's structure and ground state.", "Learned potentials relaxed some other structures of this formula and put them higher, and DFT didn't calculate them, so one may still be lower."]}, "run_times": {"this_property": ["Our DFT code, r²SCAN single point, 2 runs (14 atoms): 5 s (24 k-points) and 21 s (96 k-points) on 4 vCPUs.", "Our DFT code, r²SCAN single point with band energies, 4 runs (14 atoms): from 14 s (24 k-points, bands at 11 k-points) to 31 s (24 k-points, bands at 75 k-points) on 4 vCPUs, summing to 90 s.", "Our DFT code, HSE06 single point with band energies (14 atoms, 24 k-points, bands at 1 k-point): 2.8 min on 16 vCPUs (AMD EPYC).", "Our DFT code, r²SCAN DFPT Γ-point phonons, permittivity and Born charges with their ground state (14 atoms, 36 k-points, 96-point k-mesh for the density and further k-points of its own for the field's response): 2.9 min on 16 vCPUs (AMD EPYC).", "pydefect, finite-size charge corrections, 32 runs: 2 to 3 s each on 4 vCPUs (AMD EPYC), summing to 75 s.", "Its runs, timed or not, include those on the perfect crystal, and any on an element, but not those behind its hull of competing phases."]}}